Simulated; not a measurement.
{"step": "CH3OH* → CH3O* + H*", "covered_by": "chd*, 3 in the cell, or 1.9 a nm²", "abbreviations": {"chd": "1,3-cyclohexadiene, C6H8"}, "face": "Ru(0001)", "about": "Part of a network of reactions for the thermal atomic layer deposition of Ru on itself. The slab was cut from the crystal at rev-vdW-DF2's lattice (a = 2.711, c = 4.276 Å), and is 6.4 Å thick, with its lowest 50% of atoms held. In rev-vdW-DF2's tests of this slab with Cl, CO and an adatom, a finer k-mesh than the energies' moved an energy of adsorption by up to 0.01 eV (0.5%), a wider cell (where the site was the same) by 0.01 eV (0.6%), and more held layers by 0.07 eV (3.3%), where the percentages are of those energies' mean size.", "method": "Plane-wave PAW DFT in our DFT code. rev-vdW-DF2 made the structures and vibrations, from starts that learned potentials proposed, and r²SCAN+rVV10, optB88-vdW and RPBE are single points on those structures. optB88-vdW is close kin to rev-vdW-DF2, so their agreement shows little. RPBE has no dispersion, so it binds large fragments too weakly, to the slab and to each other. A star marks what is adsorbed. Energies are electronic, with no zero-point energy unless they say so. PET-MAD ran with D3 dispersion. The slab is Ru100, with its lowest 50 atoms held, in a cell of 1.59 nm² by 25 Å, with a dipole correction. Its k-mesh is 2×2 shifted for structures and 3×3 shifted for energies, which are extrapolated from a Gaussian smearing of 0.2 eV. Each energy had a search for lower electronic states. rev-vdW-DF2's also tested for a magnet, and the other methods have spin only where it found one. In a bond or a structure the slab's atoms are marked (s) and the layer's (l), and z is from the slab's highest atom under the layer alone. Atoms count as bonded within 1.22 times the sum of their covalent radii plus 0.1 Å, and hollows of different stacking aren't told apart. Wavenumbers are with the slab held still, so by the reduced mass the stretch of a bond to one of its atoms is too low, by up to about half where that atom is much the lighter. The layer is held still too, so the stretch of a heavy atom's bond to one of its light atoms can be several times too low. The layer's copies are spectators, and whatever the equation names is added to them. Every structure has that same count, which stay whole on the slab but are arranged anew, and its energy is taken against the layer alone, as its own search arranged it, which needn't be the lowest way. What is added can squeeze the spectators into the rest of a small cell, which can cost more than on a wide face at this coverage. Only a metal atom that is added, bare or in a complex, may bond to spectators, and not if one of its ligands is their like. Any other bond to one counts as another species, and so as another step. Whether such a layer would form, or last at a process's temperature, isn't tested here. Each reactant and product is at its lowest found, in a cell of its own with the whole layer.", "the_layer_alone_in_rev-vdW-DF2": {"copies_by_their_bonds": {"C to 1 Ru (×3); C to 2 Ru; H to 1 Ru": 3}}, "search": "The learned potential PET-MAD began 18 scans and 40 guesses with the bonds half made, tried tops in 64 further arrangements of the spectators, and refined the lowest. DFT tried 3 of its lowest paths, and a lower one may exist. Moves between sites, of the spectators too, are taken to be faster than the step.", "known_errors": ["Against 15 barriers of small molecules on Ru, Rh, Ir and NiAl, derived from measurements (three are those of functionals that match molecular beams, one of them RPBE), the mean absolute error was 0.41 eV (46% of the mean size) in rev-vdW-DF2, 0.50 (55%) in r²SCAN+rVV10, 0.35 (39%) in optB88-vdW and 0.16 (18%) in RPBE. On average rev-vdW-DF2 put the 7 from the gas 0.56 eV (77%) too low, the 5 splittings on the surface 0.29 eV (31%) too low and the 3 recombinations 0.28 eV (22%) too high. In rev-vdW-DF2, 29 differences between them of over 0.2 eV (0.87 on average) were 58% off, and 86% had the right sign. So rev-vdW-DF2 missed our pass mark (0.2 eV and 25%, with differences under 50% off and 85% right in sign). RPBE met it. Trends between faces are barely tested. No measured case had a halogen, a precursor or a large ligand, or was on Mo or a silicide.", "That check is of clean faces. Among spectators only two values were checked, water's binding among O on Ru and CO's barrier to burning among O on Rh (with 0.44 of a layer, against the measured 0.5), and the mean absolute error was 0.18 eV (20% of the mean size) in rev-vdW-DF2, 0.33 (37%) in r²SCAN+rVV10, 0.18 (21%) in optB88-vdW and 0.27 (30%) in RPBE. These are too few for a pass.", "A lower arrangement may exist. A fragment that is no step's reactant has seldom had such a start.", "Of 161 random states and tops on covered faces, a search twice as long from another seed found one lower by over 0.1 eV for 29 (18%), by 1.12 eV at most, and only a higher one for 25. It found one for 1 of the 2 that had none.", "In 14 random cases with no spin in the narrower cells, VASP's r²SCAN+rVV10 gave the saddles' heights over their two ends within 0.008 eV of this program's on average (1.0% of their mean size), and 0.04 eV at worst."], "outcome": "The top is a saddle that was converged on DFT's forces, with a negative curvature along its mode. DFT relaxations from its two sides gave the structures before and after it. Those could stop at 0.05 eV/Å, so either may be a shelf and no true minimum.", "top_above_the_reactants_eV": {"covered": {"rev-vdW-DF2": 0.62, "r²SCAN+rVV10": 0.61, "optB88-vdW": 0.67, "RPBE": 0.69, "range": "0.08 eV, 12% of their mean size (0.06 eV without RPBE)"}, "clean": {"rev-vdW-DF2": 0.74, "r²SCAN+rVV10": 0.8, "optB88-vdW": 0.78, "RPBE": 0.84}}, "top_above_the_free_molecule_eV": {"covered": {"rev-vdW-DF2": -0.05, "r²SCAN+rVV10": -0.09, "optB88-vdW": -0.07, "RPBE": 0.81, "range": "0.90 eV, 353% of their mean size (0.04 eV without RPBE)", "signs": "differ, but only by RPBE's"}, "clean": {"rev-vdW-DF2": -0.02, "r²SCAN+rVV10": -0.11, "optB88-vdW": 0.0, "RPBE": 0.72}}, "top_above_the_products_eV": {"covered": {"rev-vdW-DF2": 1.19, "r²SCAN+rVV10": 1.39, "optB88-vdW": 1.16, "RPBE": 1.17, "range": "0.23 eV, 19% of their mean size (0.23 eV without RPBE)"}, "clean": {"rev-vdW-DF2": 1.43, "r²SCAN+rVV10": 1.57, "optB88-vdW": 1.43, "RPBE": 1.3}}, "reaction_energy_eV": {"covered": {"rev-vdW-DF2": -0.57, "r²SCAN+rVV10": -0.77, "optB88-vdW": -0.49, "RPBE": -0.48, "range": "0.29 eV, 50% of their mean size (0.28 eV without RPBE)", "signs": "agree"}, "clean": {"rev-vdW-DF2": -0.69, "r²SCAN+rVV10": -0.77, "optB88-vdW": -0.65, "RPBE": -0.46}}, "rise_of_the_top_from_the_clean_face_eV": {"rev-vdW-DF2": -0.03, "r²SCAN+rVV10": 0.02, "optB88-vdW": -0.07, "RPBE": 0.09, "range": "0.16 eV, of values near zero (0.09 eV without RPBE)", "signs": "differ, but only by RPBE's"}, "rates": {"about": "By transition-state theory, at kT/h over the highest in free energy of the top and the two sides, with no tunnelling, diffusion or count of equivalent paths. Where two fragments meet, a constant is per site, and is to be multiplied by both coverages. The adsorbate's atoms vibrate harmonically on a rigid slab, with imaginary modes and those under 50 cm⁻¹ raised to that, which understates the entropy of what is loosely bound. They leave out the layer's own vibrations and the entropy of its arrangements.", "°C": [200, 300, 400], "forward": {"rev-vdW-DF2_zero_point_change_to_the_top_eV": -0.22, "rev-vdW-DF2_prefactor_over_the_top_at_300_°C_per_s": "3.6e+12", "log10_rate_constant_per_s": {"rev-vdW-DF2": [8.3, 9.1, 9.7], "r²SCAN+rVV10": [8.3, 9.1, 9.7], "optB88-vdW": [7.7, 8.6, 9.2], "RPBE": [7.5, 8.4, 9.1], "range": [0.8, 0.7, 0.6], "range_without_RPBE": [0.6, 0.5, 0.5]}}, "backward": {"rev-vdW-DF2_zero_point_change_to_the_top_eV": -0.09, "rev-vdW-DF2_prefactor_over_the_top_at_300_°C_per_s": "2.1e+13", "log10_rate_constant_per_s": {"rev-vdW-DF2": [1.5, 3.6, 5.1], "r²SCAN+rVV10": [-0.6, 1.9, 3.6], "optB88-vdW": [1.8, 3.9, 5.3], "RPBE": [1.7, 3.8, 5.3], "range": [2.4, 2.0, 1.7], "range_without_RPBE": [2.4, 2.0, 1.7]}}, "from_the_gas": {"about": "Of an ideal gas that is trapped at every collision, and then either leaves or takes this step, on 15 sites a nm². It assumes a free way to where the path begins, which may be a ready hole in the layer, so the real chance may be orders of magnitude lower.", "collisions_per_site_and_s_at_10_Pa": [14000.0, 13000.0, 12000.0], "log10_chance_per_collision_if_the_way_in_is_free": {"rev-vdW-DF2": [-1.2, -1.5, -1.7], "r²SCAN+rVV10": [-0.9, -1.2, -1.4], "optB88-vdW": [-1.0, -1.3, -1.5], "RPBE": [-10.4, -9.1, -8.1], "range": [9.5, 7.9, 6.7], "range_without_RPBE": [0.3, 0.3, 0.3]}}}, "in_rev-vdW-DF2": {"apart": {"CH3OH*": "O to 1 Ru", "CH3O*": "O to 2 Ru", "H*": "H to 3 Ru"}, "along_the_path": {"before": {"eV_against_the_top_on_the_structures_mesh": -0.53, "parting_O5–H6_Å": 0.99, "bonded": "O to 1 Ru"}, "top": {"eV_against_the_top_on_the_structures_mesh": 0.0, "parting_O5–H6_Å": 1.41, "bonded": "O to 1 Ru"}, "after": {"eV_against_the_top_on_the_structures_mesh": -0.87, "parting_O5–H6_Å": 3.28, "bonded": "O to 1 Ru; H to 3 Ru"}}, "at_the_top": {"bonds_to_the_slab_Å": {"O5–Ru(s)": [2.15]}, "own_bonds_Å": {"C1–H2": 1.1, "C1–H3": 1.11, "C1–H4": 1.1, "C1–O5": 1.42}, "bader_charge_e": -0.41, "bader_charges_e": {"C1": 0.49, "H2": 0.0, "H3": -0.01, "H4": -0.01, "O5": -0.98, "H6": 0.1}, "work_function_eV": {"the_layer_alone": 3.68, "with_it": 3.74}, "wavenumbers_cm-1": "1163i 67 107 135 186 222 328 610 872 987 1112 1118 1390 1414 1415 2810 2907 2944", "to_the_nearest_spectators_Å": ["O5–H(l) 2.42", "H4–H(l) 2.48", "O5–H(l) 3.19"], "structure_Å": "C1 0.00 0.00 2.86; H2 -0.55 0.07 3.81; H3 0.09 1.02 2.43; H4 1.02 -0.37 3.06; O5 -0.68 -0.89 1.99; H6 -1.62 -0.21 1.19; Ru(s) -0.16 -1.03 -0.10; H(l) -0.37 -3.28 2.17; H(l) 3.37 -0.01 2.36; H(l) -3.30 -2.65 2.44"}}, "notes": ["Some of the clean face's values are from a cell of another width.", "In RPBE the reactant lies above the free molecule at this structure, so barriers and rates from that state mean little there."], "doubts": ["The barrier to getting through the layer from the gas has no estimate here, and may be what limits this step."], "run_times": ["a search for a fragment's layers with the learned potential PET-MAD (226 atoms): 4,389 s on 16 vCPUs (AMD EPYC).", "anneals by molecular dynamics, and relaxations with a learned potential, and not DFT (142 atoms): 111 s on one shared H100.", "relaxations with a learned potential, and not DFT (142 atoms): 1 s on one shared H100.", "rev-vdW-DF2 relaxation of a slab in our DFT code, 4 runs (142 atoms): 220 to 379 s each on 16 vCPUs (AMD EPYC).", "rev-vdW-DF2 single point on a slab in our DFT code, with a search for lower electronic states, 3 runs (142 to 148 atoms): 130 to 1,079 s each on 16 vCPUs (AMD EPYC, Intel Xeon).", "a search for a fragment's poses with the learned potential PET-MAD (106 atoms): 218 s on 16 vCPUs (AMD EPYC).", "a search for a step's saddles with the learned potential PET-MAD, 2 runs (106 to 148 atoms): 910 to 940 s each on 16 vCPUs (AMD EPYC, Intel Xeon).", "a search for a fragment's poses among spectators with the learned potential PET-MAD (148 atoms): 598 s on 16 vCPUs (AMD EPYC).", "rev-vdW-DF2 search for a saddle and its ends in our DFT code, with the learned potential PET-MAD choosing the steps (148 atoms): 3,573 s on 16 vCPUs (Intel Xeon).", "r²SCAN+rVV10 single point on a slab in our DFT code, with a search for lower electronic states, 2 runs (142 to 148 atoms): 298 to 523 s each on 16 vCPUs (AMD EPYC, Intel Xeon).", "optB88-vdW single point on a slab in our DFT code, with a search for lower electronic states, 2 runs (142 to 148 atoms): 106 to 300 s each on 16 vCPUs (AMD EPYC, Intel Xeon).", "RPBE single point on a slab in our DFT code, with a search for lower electronic states, 2 runs (142 to 148 atoms): 69 to 99 s each on 16 vCPUs (AMD EPYC).", "rev-vdW-DF2 force constants of an adsorbate by finite differences in our DFT code (148 atoms): 3,048 s on 16 vCPUs (Intel Xeon)."]}